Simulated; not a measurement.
{"formula": "Ag2CdSnTe4", "space_group": "I-42m", "property": "Seebeck coefficient against doping and temperature", "of": {"carriers": "holes"}, "method": {"name": "Boltzmann equation at a constant relaxation time, on r²SCAN's bands with spin–orbit coupling and without rVV10", "program": "The DFT code and BoltzTraP2 26.3.1", "known_error": "In our tests on six undoped semimetals at 300 K, it had the wrong sign in four, and missed the measured coefficients by 9 to 177 μV/K. In later tests with the DFT code on ScAs and WSi₂, whose bands overlap by over 1 eV, it had the right signs, and missed their small coefficients by up to 7 μV/K. In our tests on 18 doped crystals with gaps under 1 eV in r²SCAN, it missed 76 measured coefficients by 24 μV/K in the median, and nine in ten by under 100."}, "notes": ["BoltzTraP2 interpolated the bands from 139 k-points that symmetry leaves distinct, and misses further points near the edges by about 4 meV.", "The undoped values hang on the gap, and the coefficient above all on the assumption that electrons and holes have the same relaxation time.", "Each mass is that of one parabolic band with as many holes and the same conductivity or Seebeck coefficient. Those are of the holes alone, and count the undoped crystal's own among them.", "The values without an axis are for grains of all orientations side by side.", "While one sign of carrier conducts, the coefficient depends on how the relaxation time changes with energy, and not on its length. The second set of values has scattering in proportion to the density of states, which in doped crystals missed measurements by more, nearly always falling short, and sometimes had the wrong sign.", "Doping only moves the Fermi level in the static crystal's bands, which is crude at 10²¹ per cm³. Phonon drag and polarons are left out, and whether the crystal can be so doped or so heated isn't calculated.", "The remaining notes are on the crystal's structure and ground state.", "r²SCAN+rVV10 puts Cu's and Ag's filled d levels too high, so such a compound's gap is typically 0.6 to 1.1 eV too narrow, and can close.", "With spin–orbit coupling a gap in r²SCAN+rVV10 is usually too narrow, so it needn't be nearer the real one than the gap without."], "caution": "Some of these results are doubtful; see the notes after them.", "structure": {"cell": {"a": 6.414, "c": 12.947}, "sites": [["Ag", "4d", 0, 0.5, 0.25], ["Cd", "2a", 0, 0, 0], ["Sn", "2b", 0, 0, 0.5], ["Te", "8i", 0.2458, 0.2458, 0.3713]], "relaxed_in": "r²SCAN+rVV10", "starting_structure": "a calculated one, made by putting other elements into a structure from the Materials Project or the Crystallography Open Database and relaxing it with the learned potential PET-OMat"}, "values": {"net_doping_per_cm3": [1e+18, 1e+19, 1e+20, 1e+21], "seebeck_coefficient_microvolt_per_K": {"300 K": [14, 206, 96, 34], "600 K": [-70, 100, 166, 70], "900 K": [-62, -6, 191, 102]}, "seebeck_coefficient_with_scattering_by_density_of_states_microvolt_per_K": {"300 K": [-82, -158, 39, -1], "600 K": [-33, -75, -60, 3], "900 K": [-25, -38, -86, 6]}, "seebeck_coefficient_by_axis_microvolt_per_K": {"a": {"300 K": [4, 206, 97, 35], "600 K": [-76, 93, 167, 74], "900 K": [-74, -18, 192, 107]}, "c": {"300 K": [37, 205, 94, 30], "600 K": [-55, 114, 163, 62], "900 K": [-32, 22, 190, 91]}}, "conductivity_over_relaxation_time_1e18_per_ohm_m_s": {"300 K": [0.24, 0.61, 5.0, 38], "600 K": [0.98, 0.97, 4.8, 37], "900 K": [2.5, 2.3, 4.8, 35]}, "conductivity_over_relaxation_time_by_axis_1e18_per_ohm_m_s": {"a": {"300 K": [0.24, 0.6, 5.0, 39], "600 K": [1.0, 0.98, 4.8, 38], "900 K": [2.6, 2.4, 4.9, 37]}, "c": {"300 K": [0.22, 0.63, 5.1, 36], "600 K": [0.92, 0.94, 4.8, 35], "900 K": [2.2, 2.2, 4.7, 32]}}, "undoped_seebeck_coefficient_microvolt_per_K": {"300 K": -77, "600 K": -88, "900 K": -67}, "undoped_seebeck_coefficient_with_scattering_by_density_of_states_microvolt_per_K": {"300 K": -46, "600 K": -27, "900 K": -23}, "undoped_seebeck_coefficient_by_axis_microvolt_per_K": {"a": {"300 K": -80, "600 K": -94, "900 K": -80}, "c": {"300 K": -70, "600 K": -74, "900 K": -38}}, "undoped_conductivity_over_relaxation_time_1e18_per_ohm_m_s": {"300 K": 0.29, "600 K": 1.0, "900 K": 2.5}, "undoped_conductivity_over_relaxation_time_by_axis_1e18_per_ohm_m_s": {"a": {"300 K": 0.31, "600 K": 1.1, "900 K": 2.6}, "c": {"300 K": 0.26, "600 K": 0.95, "900 K": 2.2}}, "undoped_carriers_of_each_sign_per_cm3": {"300 K": 5e+17, "600 K": 4.3e+18, "900 K": 1.6e+19}, "fermi_level_below_the_valence_band_top_eV": {"300 K": [-0.04, 0.02, 0.13, 0.41], "600 K": [-0.09, -0.04, 0.1, 0.39], "900 K": [-0.1, -0.08, 0.06, 0.37]}, "conductivity_mass_in_electron_masses": {"300 K": [0.44, 0.49, 0.56, 0.74], "600 K": [0.55, 0.55, 0.59, 0.76], "900 K": [0.61, 0.61, 0.63, 0.8]}, "seebeck_mass_in_electron_masses": {"300 K": [0.5, 0.57, 0.74, 1.1], "600 K": [0.7, 0.71, 0.79, 1.2], "900 K": [0.83, 0.83, 0.88, 1.2]}, "highest_power_factor_over_relaxation_time_1e10_W_per_m_K2_s": {"300 K": 4.6, "600 K": 18, "900 K": 36}, "doping_at_that_power_factor_per_cm3": {"300 K": 8e+19, "600 K": 1e+21, "900 K": 1e+21}, "seebeck_coefficient_at_that_power_factor_microvolt_per_K": {"300 K": 105, "600 K": 70, "900 K": 102}, "with_a_coefficient_of_at_least_100_microvolt_per_K": {"highest_power_factor_over_relaxation_time_1e10_W_per_m_K2_s": {"600 K": 16}, "doping_at_that_power_factor_per_cm3": {"600 K": 4e+20}, "seebeck_coefficient_at_that_power_factor_microvolt_per_K": {"600 K": 101}}, "gap_of_these_bands_eV": 0.01}, "ground_state": {"method": "r²SCAN+rVV10", "program": "dft", "energy_above_hull_meV_per_atom": 26, "magnetic_order": "none"}, "notes_on_the_results": {"notes": ["The undoped crystal's own electrons and holes change the coefficient by 10 μV/K or more up to 10¹⁹ per cm³ at 300 K, up to 10¹⁹ at 600 K and up to 10²⁰ at 900 K, and the second set's often at heavier doping and lower temperature too. Those values, of which some even have their sign reversed, hang on the gap, and on giving electrons and holes the same relaxation time. r²SCAN usually makes a gap too narrow. HSE06 gives these bands a gap of 0.38 eV.", "The bands have next to no gap or overlap, against a gap of 0.18 eV without spin–orbit coupling. A narrow gap or an overlap can change much with the method, and these results with it.", "Within 0.3 eV of their top, the valence bands have maxima at a point near k = (0, 0, 0.06) (2 valleys, with one spin), at Γ (one valley, with one spin, 0.01 eV lower) and at Γ (one valley, 0.07 eV lower). Here k is in the reciprocal axes of the conventional cell. Valleys with a barrier of under 15 meV between them count as one. Where the coupling parts the spins, a valley that is named for a point may lie beside it.", "The highest power factor is sought among the dopings of 10¹⁷ to 10²¹ per cm³ that give the coefficient the carriers' own sign, and leave the Fermi level within 0.5 eV of the gap. At 600 and 900 K it is still rising at one of those limits. At 600 K its coefficient is under 100 μV/K in size, so the carriers' own conduction of heat would leave a poor thermoelectric."]}, "run_times": {"this_property": ["r²SCAN single point, 2 runs (8 atoms): 7 s (32 k-points) and 7 s (147 k-points) on 4 vCPUs.", "r²SCAN single point with band energies, 3 runs (8 atoms, 5×5×5 k-mesh): from 11 s (bands at 3 k-points) to 16 s (bands at 61 k-points) on 4 vCPUs, summing to 40 s.", "r²SCAN+SOC single point with band energies, 4 runs (8 atoms, 75 k-points): from 19 s (bands at 18 k-points) to 50 s (bands at 77 k-points) on 16 vCPUs (AMD EPYC), summing to 2.1 min.", "BoltzTraP2, band interpolation and Boltzmann transport (8 atoms, 8 bands, 139 irreducible k-points): 8 s on 4 vCPUs (AMD EPYC).", "BoltzTraP2, band interpolation and search for valleys (8 atoms, 8 bands, 139 irreducible k-points): 7 s on 4 vCPUs (AMD EPYC).", "Together these used 38 vCPU-minutes."]}}